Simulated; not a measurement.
{"series": "Capture at the levels of As_N in β-Si₃N₄", "what_changes": "the charge", "about": "These values are gathered from the members' own records, and the series may have further members that aren't given here. A pair of members is compared in the methods that have both. The methods disagree on it if two put it in opposite orders, each by more than any stated margin, and it's otherwise too close to tell if one is within that margin. Signs are counted likewise. A percentage is null where the mean size is within the margin. Agreement between methods doesn't show that they're right.", "quantities": [{"quantity": "the level above the valence band, in eV", "methods_and_checks": ["DFT, in supercells of 120 to 224 sites, with the screened hybrid HSE06, r²SCAN with 1/ε∞ of exact exchange (DD-r²SCAN), the middle-range hybrid HISS and plain r²SCAN. Each has its own band edges and its own curves, along the line between the two charges' minima. A small v is a vacancy. HSE06's levels passed their lab check, missing 55 measured ones, mostly in Si, Ge and GaN, by 0.13 eV on average (10% of the gap), while HISS's and r²SCAN's failed it. HSE06's differences within a host missed by 0.14 eV, nearly their own mean size, its only three in oxides were about 0.4 eV too shallow, and no gate oxide or silicon nitride was checked."], "members": [{"member": "(+2/+1)", "note": "It lies on site 1 of N's 2 kinds (3 Si at a mean 1.73 Å in the crystal). +1 is never the stable charge.", "HSE06": 1.69, "DD-r²SCAN": 2.1, "HISS": 2.13, "r²SCAN": 0.98}, {"member": "(0/-1)", "HSE06": 5.26, "DD-r²SCAN": 5.77, "HISS": 5.85, "r²SCAN": 4.55}, {"member": "(-2/-3)", "note": "Its own record has further notes. In As_N(-2), As has left its site. In As_N(-3), As has left its site.", "HSE06": 5.21, "DD-r²SCAN": 5.96, "r²SCAN": 4.5}, {"member": "(-3/-4)", "note": "Its own record has further notes. In As_N(-3), As has left its site. In As_N(-4), As has left its site.", "HSE06": 4.98, "DD-r²SCAN": 5.62, "HISS": 5.59, "r²SCAN": 4.36}], "agreement": {"margin": 0.03, "all methods": {"on_each_member's_sign": {"agree": 4, "disagree": 0}, "on_each_pair's_order": {"agree": 5}}, "DD-r²SCAN against HSE06": {"on_each_member's_sign": {"agree": 4, "disagree": 0}, "on_each_pair's_order": {"agree": 5}, "mean_difference": 0.577, "mean_absolute_difference_as_percent_of_the_mean_size": 13.5, "mean_absolute_difference_in_changes_between_members_as_percent_of_their_mean_size": 10.5}, "r²SCAN against HSE06": {"on_each_member's_sign": {"agree": 4, "disagree": 0}, "on_each_pair's_order": {"agree": 6, "disagree": 0}, "mean_difference": -0.688, "mean_absolute_difference_as_percent_of_the_mean_size": 16.0, "mean_absolute_difference_in_changes_between_members_as_percent_of_their_mean_size": 2.5}, "HISS against HSE06": {"on_each_member's_sign": {"disagree": 0}, "on_each_pair's_order": {"disagree": 0}, "mean_difference": 0.547, "mean_absolute_difference_as_percent_of_the_mean_size": 13.7, "mean_absolute_difference_in_changes_between_members_as_percent_of_their_mean_size": 4.8}}}, {"quantity": "the mean of the two charges' relaxation energies, in eV", "methods_and_checks": ["DFT, in supercells of 120 to 224 sites, with the screened hybrid HSE06, r²SCAN with 1/ε∞ of exact exchange (DD-r²SCAN), the middle-range hybrid HISS and plain r²SCAN. Each has its own band edges and its own curves, along the line between the two charges' minima. A small v is a vacancy. These missed their lab check: 20 in HSE06, mostly in GaN, were too large by 0.17 eV on average (53% of their mean), as an offset and not a factor, though changes within a host were good to 28%."], "members": [{"member": "(+2/+1)", "note": "It lies on site 1 of N's 2 kinds (3 Si at a mean 1.73 Å in the crystal). +1 is never the stable charge.", "HSE06": 1.54, "DD-r²SCAN": 1.65, "HISS": 1.73, "r²SCAN": 1.42}, {"member": "(0/-1)", "note": "HSE06's, DD-r²SCAN's, HISS's and r²SCAN's rest on an extended curve.", "DD-r²SCAN": 1.76, "HISS": 1.75, "r²SCAN": 1.69}, {"member": "(-2/-3)", "note": "Its own record has further notes. In As_N(-2), As has left its site. In As_N(-3), As has left its site.", "HSE06": 1.12, "DD-r²SCAN": 1.23, "r²SCAN": 1.09}, {"member": "(-3/-4)", "note": "Its own record has further notes. In As_N(-3), As has left its site. In As_N(-4), As has left its site.", "HSE06": 0.96, "DD-r²SCAN": 1.04, "HISS": 1.09, "r²SCAN": 0.92}]}, {"quantity": "the classical barrier to capturing an electron, in eV, where the level is in the gap and the curves give one under 2.5", "methods_and_checks": ["DFT, in supercells of 120 to 224 sites, with the screened hybrid HSE06, r²SCAN with 1/ε∞ of exact exchange (DD-r²SCAN), the middle-range hybrid HISS and plain r²SCAN. Each has its own band edges and its own curves, along the line between the two charges' minima. A small v is a vacancy. These missed their lab check: half of 16 in HSE06 were 0.12 to 2.3 eV where the measured activation energy is under 0.09, so a high one doesn't show that the real capture is slow."], "members": [{"member": "(+2/+1)", "note": "It lies on site 1 of N's 2 kinds (3 Si at a mean 1.73 Å in the crystal). +1 is never the stable charge. HSE06's, HISS's and r²SCAN's rest on an extended curve."}, {"member": "(0/-1)", "note": "HSE06's, DD-r²SCAN's and r²SCAN's rest on an extended curve.", "DD-r²SCAN": 0.03}, {"member": "(-2/-3)", "note": "Its own record has further notes. In As_N(-2), As has left its site. In As_N(-3), As has left its site.", "DD-r²SCAN": 0.02}, {"member": "(-3/-4)", "note": "Its own record has further notes. In As_N(-3), As has left its site. In As_N(-4), As has left its site.", "HSE06": 0.01, "DD-r²SCAN": 0.03, "HISS": 0.0, "r²SCAN": 0.03}]}, {"quantity": "the classical barrier to capturing a hole, in eV, where the level is in the gap and the curves give one under 2.5", "methods_and_checks": ["DFT, in supercells of 120 to 224 sites, with the screened hybrid HSE06, r²SCAN with 1/ε∞ of exact exchange (DD-r²SCAN), the middle-range hybrid HISS and plain r²SCAN. Each has its own band edges and its own curves, along the line between the two charges' minima. A small v is a vacancy. These missed their lab check: half of 16 in HSE06 were 0.12 to 2.3 eV where the measured activation energy is under 0.09, so a high one doesn't show that the real capture is slow."], "members": [{"member": "(+2/+1)", "note": "It lies on site 1 of N's 2 kinds (3 Si at a mean 1.73 Å in the crystal). +1 is never the stable charge.", "r²SCAN": 0.01}, {"member": "(0/-1)", "note": "HSE06's is over 2.5."}, {"member": "(-2/-3)", "note": "Its own record has further notes. In As_N(-2), As has left its site. In As_N(-3), As has left its site. HSE06's is over 2.5."}, {"member": "(-3/-4)", "note": "Its own record has further notes. In As_N(-3), As has left its site. In As_N(-4), As has left its site. HSE06's is over 2.5."}]}]}